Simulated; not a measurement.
{"formula": "Na2MnBr6", "space_group": "P2_1/c", "property": "magnetic ground state among collinear orders", "method": {"name": "r²SCAN+U+rVV10 (U = 1.7 eV on Mn)", "program": "dft", "known_error": "On oxides and halides with a U in our tests, it told rightly whether a magnet has a net moment or is an antiferromagnet in 158 of 184, missed measured ordered moments by 0.3 μB on average, and gave an order to 10 of 11 that really have none. Its competing phases and elements may have used any of our builds. Put on one zero, their energies agreed within 0.13 meV per atom in nine of ten, but about one magnetic run in fifty ended in another state."}, "notes": ["The moments are spins alone, and a site's is that within a sphere whose radius is about 0.4 of its atom's shortest bond.", "A label such as Br1 counts that element's sites, in the structure's order.", "In our tests on five chlorides and bromides, the gap in r²SCAN with a U was up to 1.5 eV too narrow."], "caution": "Some of these results are doubtful; see the notes after them.", "values": {"magnetic_order": "ferromagnetic", "kind_of_order_is_decided_in_this_method": true, "net_moment_μB_per_formula_unit": 3.0, "magnetisation_T": 0.15, "site_moments_μB": {"Mn": 3.58, "Br1": -0.1, "Br2": -0.1, "Br3": -0.1}, "list_of_orders": [{"order": "parallel spins", "energy_meV_per_magnetic_atom": 0}, {"order": "spins opposed in half of the Mn–Mn pairs at 6.78 Å, half at 6.91 Å and none at 7.11 Å", "energy_meV_per_magnetic_atom": 3.5}, {"order": "spins opposed in none of the Mn–Mn pairs at 6.78 Å, half at 6.91 Å and none at 7.11 Å", "energy_meV_per_magnetic_atom": 5.3}, {"order": "spins opposed in all of the Mn–Mn pairs at 6.78 Å, all at 6.91 Å and none at 7.11 Å", "energy_meV_per_magnetic_atom": 6.8}]}, "structure": {"cell": {"a": 6.775, "b": 7.109, "c": 11.84, "beta": 123.87}, "sites": [["Na", "4e", 0.2906, 0.0915, 0.7582], ["Mn", "2a", 0, 0, 0], ["Br", "4e", 0.1313, 0.0165, 0.2416], ["Br", "4e", 0.2288, 0.7045, 0.0484], ["Br", "4e", 0.352, 0.1892, 0.0547]], "relaxed_in": "r²SCAN+U+rVV10 (U = 1.7 eV on Mn)", "starting_structure": "a calculated one from the Alexandria database"}, "ground_state": {"method": "r²SCAN+U+rVV10", "program": "dft", "energy_above_hull_meV_per_atom": 71}, "notes_on_the_results": {"notes": ["By their coarse meshes of k-points, the list's energies can be several meV off.", "This is the lowest state found from nine collinear starts. The list's distances and energies, per Mn, are from rougher runs with fewer k-points, on the structure relaxed from parallel spins. With the full k-points, and relaxed only where that promised a gain, the best other state of short period (spins opposed in all of the pairs at 6.78 Å, all at 6.91 Å and none at 7.11 Å) lies 6.9 meV per Mn higher. An order that turns over less often, as with two layers up and two down, or unevenly, as with one spin in four, lies closer to parallel spins, at +3.5 meV per Mn with the full k-points, but isn't counted as the best other state. At least one more order whose period is longer than the shortest in its direction lies closer too, and isn't counted either. The list leaves out further states, from +7.1 up."]}}